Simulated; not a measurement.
{"formula": "Mo4Co3", "space_group": "P6/mmm", "property": "Bader charges", "method": {"name": "r²SCAN, with Bader's analysis of the density", "program": "our DFT code", "known_error": "In our tests on over 100 crystals, our DFT code's and VASP's mean charges of an element differed by 0.01 e in the median, and by about 0.3 e at most, in perchlorates, where our DFT code's match a calculation with all the electrons."}, "notes": ["A Bader charge is not an oxidation state: in a salt it's usually smaller, and in an alloy it also counts how the atoms share the space.", "Our own script averages the atoms' charges, and gives any maximum of the density on a bond between two like atoms of a non-metal or metalloid to those atoms.", "Electrons between the atoms, as in an electride, count as an atom's unless the density has a maximum there.", "The remaining notes are on the crystal's structure and ground state.", "r²SCAN puts the magnetic metals Cr, Fe and Co too low in energy beside many of their compounds, so one that has been made can seem unstable, most of all where that element is among its competing phases.", "r²SCAN can give a metal moments that are too large, or that the real one lacks, and can choose the wrong order."], "values": {"mean_charges_e": {"Mo": 0.27, "Co": -0.36}, "mean_basin_volumes_Å3": {"Mo": 14.8, "Co": 11.7}}, "structure": {"cell": {"a": 4.731, "c": 4.858}, "sites": [["Mo", "2c", "1/3", "2/3", 0], ["Mo", "2e", 0, 0, 0.2428], ["Co", "3g", 0.5, 0, 0.5]], "relaxed_in": "r²SCAN", "starting_structure": "a calculated one from the Alexandria database"}, "ground_state": {"method": "r²SCAN", "program": "our DFT code", "energy_above_hull_meV_per_atom": 121, "magnetic_order": "ferromagnetic"}, "run_times": {"this_property": ["Our DFT code, r²SCAN single point with Bader charges (7 atoms, 1,210 k-points, spin-polarised): 49 s on 4 vCPUs (AMD EPYC)."]}}